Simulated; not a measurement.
{"formula": "Pd3Tl2S2", "space_group": "R-3m", "property": "surface energy and work function", "of": {"face": "(0 0 0 1)", "terminations": ["Tl, with S at 0.75 Å beneath it as cut", "S, with Pd3Tl at 1.60 Å beneath it as cut"]}, "method": {"name": "r²SCAN on a slab", "program": "dft", "known_error": "In our r²SCAN tests, work functions were 0.2 eV too low on average and up to 0.7 (37 faces of 16 crystals), and five elements' mean surface energies within 21% of measurement; compounds' are untested."}, "notes": ["The surface stress is rough: in our test on one face of a metal, it went from 0.8 to 1.9 N/m with the mesh and the thickness.", "The cut breaks 10.0 Pd–Tl (2.91 Å) and 6.7 Tl–S (3.11 Å) bonds per nm², for the two new faces together.", "The slab's two sides differ, so its energy and stress are their means, and any pair of numbers is in the order of the terminations.", "The slab is bare and stoichiometric. A learned potential (PET-OMat) chose its cut and starting positions, from which r²SCAN relaxed it, with its middle held. A reconstruction may have been missed, and no other thickness was tried.", "The values leave out spin–orbit coupling."], "caution": "Some of these results are doubtful; see the notes after them.", "structure": {"cell": {"a": 5.887, "c": 14.14}, "sites": [["Pd", "9d", 0.5, 0, 0.5], ["Tl", "3a", 0, 0, 0], ["Tl", "3b", 0, 0, 0.5], ["S", "6c", 0, 0, 0.2802]], "relaxed_in": "r²SCAN", "starting_structure": "a calculated one from the Materials Project", "slab": {"atoms": 21, "thickness_A": 14.1, "surface_cell": {"a": 5.89, "b": 5.89, "gamma": 120.0}}}, "values": {"mean_surface_energy_J_per_m2": 0.33, "work_function_eV": [4.1, 5.47], "mean_tensile_surface_stress_averaged_over_directions_N_per_m": 0.8, "outer_atoms_move_out_from_slab_middle_A": [{"Tl": 0.16}, {"S": -0.1}]}, "ground_state": {"method": "r²SCAN", "program": "dft", "energy_above_hull_meV_per_atom": 0, "magnetic_order": "none"}, "notes_on_the_results": {"notes": ["The atoms of so soft a crystal can stay where the learned potential left them, with forces under the limit, so the outer atoms' moves are unsure.", "Another cut of this face gives 0.32 J/m²."]}, "run_times": {"this_property": ["The learned potential PET-OMat, first guess at the structure, which DFT may not use (7 atoms): 8 s on 4 vCPUs (Intel Xeon).", "The learned potential PET-OMat, screening and relaxations of candidate slabs, 3 runs (at most 112 atoms): from 56 s (1 face) to 5.8 min (12 faces) on 16 vCPUs, summing to 8.0 min.", "r²SCAN relaxation in a fixed cell (21 atoms, 49 k-points, cell with vacuum, 4 steps): 38 s on 4 vCPUs (Intel Xeon 6975P-C).", "r²SCAN relaxation in a fixed cell, 6 runs (cell with vacuum): from 44 s (21 atoms, 49 k-points, 5 steps) to 5.3 min (56 atoms, 28 k-points, 6 steps) on 16 vCPUs, summing to 14 min.", "r²SCAN single point, 4 runs: from 28 s (7 atoms, 1,400 k-points) to 2.1 min (7 atoms, 1,600 k-points) on 4 vCPUs, summing to 4.8 min.", "r²SCAN single point, 2 runs: 4 s (42 atoms, 60 k-points, cell with vacuum) and 4 s (14 atoms, 840 k-points) on one H100 GPU.", "r²SCAN single point, 8 runs: from 51 s (14 atoms, 840 k-points) to 2.7 min (56 atoms, 50 k-points, cell with vacuum) on 16 vCPUs (Intel Xeon), summing to 13 min.", "Together these used 9.9 vCPU-hours and 8 s of an H100.", "These runs were for 7 cuts of its faces together."]}}